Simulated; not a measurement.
{"material": "amorphous SiO₂/largely crystalline HfO₂ with an oxide layer of 75% Gd and 25% V", "family": "dipole layers between amorphous silica and largely crystalline hafnia", "design": {"dopant": "V", "codopant": "Gd", "share": 75}, "added_cations_1e14_per_cm2": {"Gd": 5.44, "V": 1.81}, "method": "Learned potentials made this structure. NEP89 quenched the two films, and PET-MAD relaxed them, and then, with every mass set to 25 u, melted the middle of the stack at 5000 K, held it at 3200 K for 4.5 ps, cooled it to 1400 K in 9 ps and then to 100 K, and relaxed it. r²SCAN in VASP at 420 eV (PAW, Γ point, dipole correction) then relaxed it for up to 12 steps, towards 0.12 eV/Å. Atoms tagged 0 stayed where the potentials put them, and those tagged 2 moved as one body. A threshold shift is the vacuum step of a blank, which is the same stack with a layer of HfO₂, less this stack's. The learned potential is poor for open 4f shells, so it melted Y in place of Gd, and only the DFT relaxation tells the two apart. There Gd is trivalent, with its 4f electrons held in the core, so their levels are left out of the gap. Our DFT code has no PAW file of Eu, Gd or Yb with 4f in the core, so VASP calculated these cells. The undoped ones are our DFT code's.", "check_against_measurements": "This method missed its check: for six elements, differences between mean shifts were 0.32 V off, where 0.25 was allowed and predicting no change gives 0.44. That supports a large change's direction, and not its size. The other quantities are unchecked. Measured with Gd alone, in other stacks: about −0.35 V from a cap of unknown dose, though +0.11 V without the gate's silicon overlayer (Caraveo-Frescas et al., Applied Physics Letters, 2012). No measured shift was compared for V.", "limits": "There is no silicon channel, gate metal or fixed charge, and the layer was put at the interface by hand. The potentials have no explicit long-range electrostatics. PET-MAD's energies favour large dipoles more than r²SCAN's do, so it probably exaggerates differences between layers. The slab's free faces can set its gap. The melt's height is fixed by an assumed volume for each oxide, which the added thickness mostly repeats.", "note": "This is one small glass. Its step scatters from glass to glass by 0.6 to 1.2 V, depending on the layer, so only the mean of many is a prediction. A state's shares are of its weight inside VASP's PAW spheres, and another division would give other shares.", "zero_of_the_shifts": "The blank only adds HfO₂ to HfO₂, which should shift nothing, yet its vacuum step lies 0.26 ± 0.05 V from that of the stack with no layer, for an unknown cause. So the zero of these shifts is unsure by about that much, and those from the blank were mostly more negative than the measured ones.", "threshold_shift_of_all_cells_V": {"mean": -0.349, "standard_error": 0.066, "cells": 128, "mean_from_the_stack_with_no_layer": -0.084}, "r2SCAN": {"vacuum_step_hafnia_less_silica_eV": -0.878, "slab_gap_eV": 2.686, "highest_filled_state_shares": {"Si": 0.0, "O": 0.81, "Hf": 0.02, "Gd": 0.17, "V": 0.01}, "lowest_empty_state_shares": {"Si": 0.0, "O": 0.17, "Hf": 0.02, "Gd": 0.03, "V": 0.78}, "threshold_shift_V": -0.65, "largest_force_left_eV_per_angstrom": 0.205, "dopants": {"Gd": {"effective_coordination_number": 4.5, "oxygen_bond_angstrom": 2.256, "share_of_its_oxygens_on_Si": 0.27, "share_of_its_oxygens_on_Hf": 0.45}, "V": {"effective_coordination_number": 3.73, "oxygen_bond_angstrom": 1.718, "share_of_its_oxygens_on_Si": 0.25, "share_of_its_oxygens_on_Hf": 0.38}}, "Si_O_Si_bridges": 44, "oxygens_on_one_Si": 8, "O_O_bonds": 0}, "structure_from_the_learned_potentials": {"cell_angstrom": [10.5, 10.5, 30.0], "elements": "Si O O O O O O O O O Si O Si O O Si Si Si O O O O Si O O O O O Si O O Si O O O Si Si O O O O O O O O Si O Si O O Si Si Si O Si Si Si Si O O Si O O Si O O O Si O O Si O O O Hf Hf Hf O O Hf Hf O O O O Hf O O O Hf O O Hf O O O Hf O O Hf Hf Hf O Hf O O O O Hf O Hf O O O Hf Hf O O O O Hf O Hf O Hf O O O O Hf O O O O O O O Hf O O O O Hf Hf O Gd O V O Gd O O O O O Gd Gd O O O O V Gd O Gd O", "tags": "1011111110001011000010010010010011111100010010001011111110001100110001112112111111112222111212121212212112212222211121222121221212221121112112221111111111111111111111", "positions_angstrom": [[6.502, 4.182, 11.701], [1.604, 3.578, 8.858], [9.087, 1.738, 9.571], [1.648, 2.294, 10.979], [7.177, 5.539, 12.295], [8.093, 9.892, 10.265], [9.837, 1.65, 11.997], [5.488, 4.701, 10.57], [5.53, 9.272, 10.64], [5.848, 6.997, 9.221], [1.526, 3.075, 7.325], [8.261, 9.441, 5.594], [9.134, 2.642, 10.887], [1.726, 1.472, 7.26], [9.437, 6.914, 12.592], [2.609, 1.577, 13.809], [8.939, 3.014, 6.24], [4.393, 4.19, 7.267], [9.164, 0.213, 7.717], [5.529, 4.785, 6.208], [4.582, 1.168, 10.838], [5.599, 0.946, 6.422], [9.341, 0.075, 6.099], [1.67, 0.592, 12.879], [7.541, 5.536, 7.778], [2.897, 3.779, 6.661], [4.466, 2.813, 16.973], [0.413, 10.182, 5.837], [8.28, 0.438, 9.037], [1.97, 7.082, 12.612], [4.138, 5.215, 8.5], [7.196, 8.347, 6.226], [1.848, 5.059, 11.051], [7.338, 8.275, 12.168], [0.559, 10.27, 10.566], [0.805, 1.041, 11.58], [1.538, 9.245, 9.713], [3.767, 4.378, 18.747], [1.435, 9.415, 8.077], [3.192, 10.084, 6.189], [8.231, 4.339, 5.537], [10.107, 3.903, 10.622], [5.116, 2.912, 7.963], [6.744, 0.899, 8.752], [8.233, 6.763, 10.116], [7.1, 5.345, 6.218], [7.702, 2.66, 7.264], [7.386, 6.855, 8.722], [2.956, 9.673, 10.351], [7.171, 6.848, 5.538], [1.199, 3.741, 10.385], [4.793, 5.92, 9.772], [5.303, 1.473, 12.29], [7.688, 3.225, 11.169], [4.415, 10.239, 10.025], [8.077, 6.835, 11.778], [6.914, 9.611, 11.379], [1.708, 10.411, 6.821], [7.702, 8.119, 7.755], [9.097, 1.572, 5.448], [3.87, 4.322, 17.093], [2.638, 5.0, 16.32], [4.488, 10.1, 8.418], [6.295, 1.896, 7.561], [1.303, 7.676, 10.079], [10.39, 0.138, 14.905], [5.653, 8.899, 6.244], [4.717, 10.113, 6.809], [10.487, 3.394, 6.751], [3.784, 7.797, 15.836], [2.165, 6.697, 11.091], [3.716, 6.746, 10.613], [4.738, 5.924, 24.552], [1.202, 5.844, 20.876], [5.203, 5.944, 19.264], [6.176, 9.427, 23.025], [10.448, 2.356, 19.142], [3.949, 7.631, 18.776], [5.875, 9.6, 17.091], [7.869, 0.676, 20.412], [2.614, 7.658, 20.455], [3.751, 2.438, 20.496], [6.445, 2.407, 20.88], [6.45, 5.952, 20.9], [2.296, 5.926, 24.5], [0.926, 2.426, 23.02], [9.988, 9.425, 24.552], [5.062, 0.676, 22.734], [9.001, 2.352, 20.639], [5.234, 2.38, 19.111], [1.158, 7.589, 19.008], [10.311, 7.676, 22.737], [5.201, 9.34, 18.962], [5.063, 7.674, 22.738], [3.739, 9.397, 20.572], [10.312, 4.176, 22.736], [10.499, 9.449, 19.25], [2.296, 2.426, 24.493], [6.552, 7.448, 18.769], [8.842, 4.174, 24.129], [6.179, 2.425, 23.03], [7.815, 4.127, 20.403], [9.988, 5.925, 24.551], [7.856, 7.757, 20.379], [1.188, 4.065, 18.909], [5.062, 4.174, 22.737], [2.338, 0.673, 22.538], [2.487, 0.922, 15.349], [0.927, 5.926, 23.025], [2.296, 9.429, 24.498], [3.59, 4.173, 24.126], [7.547, 2.428, 24.507], [7.59, 4.171, 22.545], [6.624, 0.913, 18.809], [2.509, 4.171, 20.457], [10.425, 5.669, 19.11], [7.59, 0.681, 22.545], [6.348, 4.165, 18.998], [7.589, 7.675, 22.544], [4.737, 9.424, 24.549], [3.59, 0.674, 24.123], [8.79, 8.675, 15.656], [6.176, 5.924, 23.027], [3.744, 5.918, 20.702], [3.591, 7.674, 24.127], [7.547, 9.429, 24.498], [6.452, 9.408, 20.671], [2.34, 4.177, 22.539], [1.235, 9.364, 20.905], [8.841, 7.675, 24.128], [9.99, 2.424, 24.549], [10.311, 0.675, 22.733], [9.04, 9.465, 20.767], [0.202, 1.816, 16.977], [4.737, 2.423, 24.552], [1.2, 2.477, 20.891], [1.237, 0.673, 19.11], [2.693, 0.64, 20.429], [7.547, 5.926, 24.5], [9.206, 0.571, 18.735], [9.165, 4.025, 18.838], [2.339, 7.675, 22.543], [0.927, 9.426, 23.024], [8.842, 0.675, 24.128], [8.916, 5.987, 20.432], [2.222, 5.343, 13.994], [6.506, 7.066, 15.339], [0.882, 0.504, 16.163], [5.078, 5.485, 16.992], [7.93, 0.017, 16.721], [5.658, 3.046, 12.541], [4.226, 1.154, 13.533], [0.953, 6.937, 14.972], [6.579, 0.423, 12.331], [4.077, 0.595, 18.682], [1.797, 7.272, 16.843], [8.191, 7.105, 16.868], [0.912, 9.512, 17.09], [8.979, 8.178, 18.652], [2.298, 3.123, 13.757], [6.757, 1.24, 15.617], [4.929, 6.588, 15.494], [10.242, 8.304, 13.991], [10.174, 6.202, 17.252], [4.829, 0.758, 16.025], [4.39, 5.693, 14.174]]}, "structure_after_r2SCAN": {"cell_angstrom": [10.5, 10.5, 30.0], "elements": "Si O O O O O O O O O Si O Si O O Si Si Si O O O O Si O O O O O Si O O Si O O O Si Si O O O O O O O O Si O Si O O Si Si Si O Si Si Si Si O O Si O O Si O O O Si O O Si O O O Hf Hf Hf O O Hf Hf O O O O Hf O O O Hf O O Hf O O O Hf O O Hf Hf Hf O Hf O O O O Hf O Hf O O O Hf Hf O O O O Hf O Hf O Hf O O O O Hf O O O O O O O Hf O O O O Hf Hf O Gd O V O Gd O O O O O Gd Gd O O O O V Gd O Gd O", "tags": "1011111110001011000010010010010011111100010010001011111110001100110001112112111111112222111212121212212112212222211121222121221212221121112112221111111111111111111111", "positions_angstrom": [[6.526, 4.126, 11.716], [1.604, 3.578, 8.858], [9.09, 1.719, 9.602], [1.699, 2.219, 10.974], [7.208, 5.49, 12.287], [8.131, 9.824, 10.203], [9.914, 1.576, 12.021], [5.542, 4.656, 10.553], [5.578, 9.221, 10.632], [5.848, 6.997, 9.221], [1.526, 3.075, 7.325], [8.261, 9.441, 5.594], [9.178, 2.584, 10.944], [1.726, 1.472, 7.26], [9.545, 6.765, 12.445], [2.752, 1.262, 13.786], [8.939, 3.014, 6.24], [4.393, 4.19, 7.267], [9.164, 0.213, 7.717], [5.529, 4.785, 6.208], [4.622, 1.108, 10.822], [5.599, 0.946, 6.422], [9.341, 0.075, 6.099], [1.773, 0.384, 12.802], [7.541, 5.536, 7.778], [2.897, 3.779, 6.661], [4.764, 2.284, 16.886], [0.413, 10.182, 5.837], [8.28, 0.438, 9.037], [2.002, 7.06, 12.597], [4.138, 5.215, 8.5], [7.196, 8.347, 6.226], [1.916, 4.982, 11.104], [7.414, 8.206, 12.137], [0.589, 10.215, 10.532], [0.866, 0.95, 11.578], [1.57, 9.191, 9.697], [4.056, 3.911, 18.606], [1.435, 9.415, 8.077], [3.192, 10.084, 6.189], [8.231, 4.339, 5.537], [10.162, 3.841, 10.68], [5.116, 2.912, 7.963], [6.744, 0.899, 8.752], [8.248, 6.708, 10.086], [7.1, 5.345, 6.218], [7.702, 2.66, 7.264], [7.386, 6.855, 8.722], [2.995, 9.581, 10.348], [7.171, 6.848, 5.538], [1.245, 3.674, 10.403], [4.829, 5.882, 9.775], [5.384, 1.38, 12.258], [7.741, 3.174, 11.241], [4.446, 10.177, 10.026], [8.124, 6.758, 11.746], [6.986, 9.539, 11.345], [1.708, 10.411, 6.821], [7.702, 8.119, 7.755], [9.097, 1.572, 5.448], [4.21, 3.817, 16.962], [3.004, 4.529, 16.161], [4.488, 10.1, 8.418], [6.295, 1.896, 7.561], [1.341, 7.607, 10.04], [10.568, -0.306, 14.868], [5.653, 8.899, 6.244], [4.717, 10.113, 6.809], [10.487, 3.394, 6.751], [4.058, 7.377, 15.746], [2.192, 6.652, 11.078], [3.751, 6.68, 10.643], [5.101, 5.341, 24.418], [1.548, 5.267, 20.753], [5.526, 5.375, 19.164], [6.54, 8.844, 22.892], [10.769, 1.783, 19.084], [4.262, 7.053, 18.675], [6.218, 9.017, 17.025], [8.204, 0.106, 20.303], [2.943, 7.089, 20.341], [4.084, 1.883, 20.319], [6.777, 1.829, 20.754], [6.785, 5.358, 20.78], [2.659, 5.343, 24.367], [1.29, 1.843, 22.886], [10.352, 8.843, 24.418], [5.425, 0.094, 22.6], [9.327, 1.778, 20.559], [5.585, 1.8, 18.976], [1.452, 7.031, 18.932], [10.674, 7.093, 22.604], [5.531, 8.727, 18.869], [5.426, 7.092, 22.605], [4.072, 8.829, 20.441], [10.675, 3.594, 22.602], [10.811, 8.884, 19.175], [2.659, 1.844, 24.36], [6.856, 6.885, 18.694], [9.206, 3.592, 23.995], [6.543, 1.843, 22.896], [8.126, 3.553, 20.292], [10.352, 5.343, 24.418], [8.194, 7.196, 20.272], [1.511, 3.48, 18.815], [5.425, 3.592, 22.604], [2.701, 0.091, 22.404], [2.66, 0.516, 15.277], [1.291, 5.344, 22.892], [2.66, 8.847, 24.365], [3.953, 3.591, 23.992], [7.91, 1.846, 24.374], [7.953, 3.589, 22.411], [6.99, 0.391, 18.676], [2.858, 3.605, 20.33], [10.749, 5.072, 19.034], [7.953, 0.098, 22.411], [6.652, 3.594, 18.887], [7.952, 7.093, 22.41], [5.1, 8.842, 24.416], [3.953, 0.091, 23.99], [9.078, 8.162, 15.6], [6.54, 5.342, 22.894], [4.081, 5.351, 20.6], [3.954, 7.091, 23.993], [7.91, 8.846, 24.365], [6.796, 8.849, 20.55], [2.703, 3.595, 22.406], [1.59, 8.805, 20.787], [9.205, 7.092, 23.994], [10.354, 1.842, 24.415], [10.674, 0.092, 22.6], [9.383, 8.886, 20.692], [0.383, 1.336, 16.94], [5.101, 1.84, 24.418], [1.562, 1.885, 20.776], [1.579, 0.099, 18.981], [3.032, 0.076, 20.296], [7.91, 5.344, 24.367], [9.546, -0.004, 18.69], [9.489, 3.44, 18.777], [2.703, 7.093, 22.41], [1.29, 8.843, 22.89], [9.206, 0.092, 23.994], [9.231, 5.427, 20.309], [2.46, 4.998, 13.808], [6.747, 6.671, 15.209], [1.095, 0.032, 16.126], [5.435, 4.963, 16.837], [8.232, -0.464, 16.598], [5.67, 2.967, 12.528], [4.358, 0.91, 13.477], [1.125, 6.369, 14.901], [6.692, 0.382, 12.257], [4.434, 0.01, 18.552], [2.075, 6.726, 16.75], [8.491, 6.549, 16.772], [1.169, 8.988, 16.969], [9.278, 7.651, 18.561], [2.409, 2.798, 13.762], [6.926, 0.684, 15.489], [5.187, 6.141, 15.373], [10.583, 7.931, 13.891], [10.485, 5.627, 17.199], [5.025, 0.131, 15.984], [4.646, 5.359, 13.958]]}, "run_times": ["melt and quench of 2 cells with the learned potential PET-MAD, 64 runs (166 atoms): 2,123 to 7,068 s each on 4 vCPUs (AMD EPYC, Intel Xeon).", "r²SCAN relaxation in VASP, 128 runs (166 atoms): 1,186 to 7,533 s each on 16 vCPUs (AMD EPYC, Intel Xeon).", "HSE06 single point in VASP, 4 runs (166 atoms): 1,596 to 2,105 s each on 16 vCPUs (AMD EPYC)."]}